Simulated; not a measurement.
{"formula": "Ca(BH4)2", "space_group": "P4_2/m", "property": "Pockels effect", "method": {"name": "the symmetry of the structure as r²SCAN relaxed it, within 0.03 Å", "program": "dft", "known_error": "It is exact for that structure, but the relaxation can lose a weak distortion, and can't find one that the starting structure's symmetry forbids."}, "notes": ["The remaining notes are on the crystal's structure and ground state.", "The gap in r²SCAN is typically 20 to 30% too narrow, by our tests."], "caution": "The crystal's structure or ground state is in some doubt; see the notes after the results.", "values": {"largest_r_pm_per_V": 0.0, "largest_n3r_pm_per_V": 0.0, "largest_n3r_over_the_permittivity_along_the_field_pm_per_V": 0.0}, "structure": {"cell": {"a": 6.685, "c": 4.373}, "sites": [["Ca", "2c", 0, 0.5, 0], ["B", "4j", 0.2792, 0.1844, 0], ["H", "4j", 0.0981, 0.1734, 0], ["H", "4j", 0.3336, 0.0111, 0], ["H", "8k", 0.2733, 0.6599, 0.2742]], "relaxed_in": "r²SCAN", "starting_structure": "a calculated one from the Materials Project"}, "ground_state": {"method": "r²SCAN", "program": "dft", "energy_above_hull_meV_per_atom": 9, "magnetic_order": "none"}, "notes_on_the_results": {"notes": ["It is zero, since the crystal has an inversion centre.", "The remaining notes are on the crystal's structure and ground state.", "The crystal's relaxation began in space group P-4 with 22 atoms in the primitive cell, and ended within 0.03 Å of the higher symmetry of space group P4_2/m.", "The crystal lies 9 meV per atom above another structure of this formula, one from the Materials Project in space group Fddd."]}}